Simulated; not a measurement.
{"formula": "YPd2Ge2", "space_group": "I4/mmm", "property": "phonon spectrum", "method": {"name": "harmonic phonons by finite displacements in r²SCAN", "program": "The DFT code for the forces and phonopy 4.13 for the interpolation, with our own scripts for the force constants and sums", "known_error": "In our tests on crystals that r²SCAN makes metals without moments, the entropy at 298 K was typically 2% from the measured one and at worst 13% too low (13 crystals), the highest optical frequency at Γ, without any longitudinal shift, typically 4% and at worst 14% (14), and the zone's boundary wasn't tested."}, "notes": ["The force constants are from frozen waves at 10 distinct wavevectors, on a superlattice that is at least 11 Å across.", "The electrons are smeared by 0.15 eV, which weakens any anomaly that comes from the Fermi surface.", "The sums over the modes are given whether or not the crystal survives to each temperature, and leave out anharmonicity, thermal expansion and the electrons' part.", "The k-points can move a metal's low modes far: in our tests a denser mesh raised one by half in one metal, and made a large imaginary one real in another.", "An instability that the Fermi surface causes between the calculated wavevectors could be missed, as could a weak one to a uniform strain.", "The Debye temperature is that of a Debye spectrum with the same mean frequency, and can lie far from the usual one, which rests on the sound waves.", "The dispersion's lines are in the reciprocal axes of the conventional cell, and run from Γ up to the wave that doubles the primitive cell. A point with * is interpolated, which is least sure for the lowest branches, and can make a real mode imaginary.", "Wavevectors q are in the reciprocal axes of the conventional cell."], "caution": "The crystal's structure or ground state is in some doubt; see the notes after the results.", "values": {"has_imaginary_modes": false, "highest_frequency_cm-1": 272, "optical_frequencies_at_gamma_cm-1": [80, 80, 99, 117, 117, 127, 186, 204, 204, 211, 211, 263], "frequencies_at_zone_boundary_cm-1": {"q = (1/2, 0, 1/2)": [54, 62, 65, 87, 102, 107, 112, 113, 132, 182, 192, 197, 201, 202, 262], "q = (0, 0, 1)": [56, 56, 77, 77, 105, 111, 111, 112, 121, 165, 197, 197, 217, 217, 272], "q = (1/2, 1/2, 0)": [62, 71, 78, 107, 109, 111, 120, 121, 152, 186, 193, 194, 202, 204, 251]}, "dispersion_cm-1": {"(ζ, 0, 0)": {"ζ = 0": [0, 0, 0, 80, 80, 99, 117, 117, 127, 186, 204, 204, 211, 211, 263], "ζ = 1/4*": [37, 44, 72, 74, 92, 102, 114, 117, 119, 183, 197, 202, 208, 209, 263], "ζ = 1/2": [55, 61, 64, 79, 104, 110, 111, 115, 133, 181, 196, 196, 201, 202, 260], "ζ = 3/4*": [50, 58, 75, 82, 104, 111, 111, 114, 126, 174, 191, 197, 211, 213, 265], "ζ = 1": [56, 56, 77, 77, 105, 111, 111, 112, 121, 165, 197, 197, 217, 217, 272]}, "(ζ, ζ, 0)": {"ζ = 0": [0, 0, 0, 80, 80, 99, 117, 117, 127, 186, 204, 204, 211, 211, 263], "ζ = 1/8*": [32, 33, 54, 78, 86, 98, 114, 120, 123, 184, 199, 203, 208, 212, 263], "ζ = 1/4": [55, 56, 82, 94, 98, 100, 114, 115, 123, 182, 192, 201, 203, 211, 261], "ζ = 3/8*": [62, 66, 90, 104, 105, 109, 109, 123, 138, 187, 192, 192, 203, 207, 254], "ζ = 1/2": [62, 71, 78, 107, 109, 111, 120, 121, 152, 186, 193, 194, 202, 204, 251]}, "(0, 0, ζ)": {"ζ = 0": [0, 0, 0, 80, 80, 99, 117, 117, 127, 186, 204, 204, 211, 211, 263], "ζ = 1/4*": [20, 20, 39, 80, 80, 100, 116, 116, 124, 184, 202, 202, 213, 213, 262], "ζ = 1/2": [37, 37, 74, 79, 79, 104, 115, 115, 118, 179, 200, 200, 216, 216, 264], "ζ = 3/4*": [50, 50, 78, 78, 100, 109, 113, 113, 115, 171, 198, 198, 217, 217, 269], "ζ = 1": [56, 56, 77, 77, 105, 111, 111, 112, 121, 165, 197, 197, 217, 217, 272]}}, "density_of_states": {"bin_width_cm-1": 20, "percent_of_modes": [0, 1, 6, 12, 8, 26, 5, 1, 2, 17, 14, 0, 2, 5]}, "mean_frequency_cm-1": 139, "mean_frequency_by_element_cm-1": {"Y": 111, "Pd": 118, "Ge": 175}, "debye_temperature_of_the_mean_frequency_K": 267, "widest_gap_cm-1": 34, "branch_groups": [{"branches": 9, "range_cm-1": [0, 153], "kinetic_energy_percent": {"Pd": 50, "Y": 32, "Ge": 18}}, {"branches": 5, "range_cm-1": [165, 217], "kinetic_energy_percent": {"Ge": 70, "Pd": 29}}, {"branches": 1, "range_cm-1": [251, 272], "kinetic_energy_percent": {"Ge": 94}}], "zero_point_energy_meV_per_atom": 25.9, "vibrational_free_energy_meV_per_atom": {"50 K": 25, "100 K": 20, "200 K": -3, "298 K": -37, "600 K": -186, "1000 K": -443}, "vibrational_entropy_J_per_K_mol_atoms": {"50 K": 5.0, "100 K": 14.5, "200 K": 28.8, "298 K": 38.1, "600 K": 55.1, "1000 K": 67.8}, "isochoric_heat_capacity_J_per_K_mol_atoms": {"50 K": 9.5, "100 K": 17.8, "200 K": 22.7, "298 K": 23.9, "600 K": 24.7, "1000 K": 24.8}, "isochoric_specific_heat_at_298_K_J_per_g_K": 0.267, "mean_on_site_force_constant_N_per_m": {"Y": 67, "Pd": 105, "Ge": 149}, "rms_displacement_along_one_axis_at_298_K_Å": {"Y": 0.091, "Pd": 0.099, "Ge": 0.091}, "rms_displacement_along_one_axis_at_0_K_Å": {"Y": 0.042, "Pd": 0.041, "Ge": 0.041}, "rms_displacement_by_axis_at_298_K_Å": {"Y": {"c": 0.095, "perpendicular to c": 0.089}, "Pd": {"c": 0.103, "perpendicular to c": 0.096}, "Ge": {"c": 0.087, "perpendicular to c": 0.093}}}, "structure": {"cell": {"a": 4.233, "c": 10.152}, "sites": [["Y", "2a", 0, 0, 0], ["Pd", "4d", 0, 0.5, 0.25], ["Ge", "4e", 0, 0, 0.3806]], "relaxed_in": "r²SCAN", "starting_structure": "a calculated one from the Open Quantum Materials Database"}, "ground_state": {"method": "r²SCAN", "program": "dft", "energy_above_hull_meV_per_atom": 0, "magnetic_order": "none"}, "notes_on_the_results": {"notes": ["The zone's boundary is listed only where a wave doubles the cell. The softest mode there has 67% of its kinetic energy on Pd and 32% on Ge, and moves the atoms mostly perpendicular to c. Pd moves furthest.", "The remaining notes are on the crystal's structure and ground state.", "Learned potentials relaxed some other structures of this formula and put them higher, and DFT didn't calculate them, so one may still be lower."]}, "run_times": {"this_property": ["r²SCAN single point (5 atoms, 1,152 k-points): 12 s on 4 vCPUs (AMD EPYC).", "r²SCAN single point, 35 runs: from 11 s (5 atoms, 1,152 k-points) to 2.0 min (20 atoms, 288 k-points) on 16 vCPUs, summing to 29 min.", "phonopy, phonon spectrum and thermal properties from given force constants (5 atoms): 2 s on 4 vCPUs (AMD EPYC).", "phonopy, phonon density of states from given force constants (5 atoms): 1 s on 4 vCPUs (AMD EPYC).", "phonopy, phonon dispersion from given force constants (5 atoms): 2 s on 4 vCPUs (AMD EPYC).", "Together these used 7.7 vCPU-hours."]}}